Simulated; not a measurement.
{"material": "Cmc2₁ WP₂(010) on R-3m Ti₈C₅(01-15)", "family": "joints between two conductors", "design": {"substrate": "Ti8C5", "film": "WP2", "fit": 1}, "method": "One abrupt interface between two stoichiometric slabs in vacuum, at 0 K, with the film strained to the substrate. Indices are on the axes of each space group's standard setting. Each crystal was relaxed beforehand in r²SCAN+rVV10 in VASP. The learned potential PET-MAD ranked its faces and endings, and with D3 chose the arrangement, and but for magnetic metals and some other magnets set the film's thinning and inner displacements and each slab's far face, which DFT holds as they are. r²SCAN+rVV10 in our DFT code (PAW, 480 eV, dipole correction) relaxed up to 6 Å on each side of the interface, and the same atoms of each slab alone, for up to three pairs of endings. The values are those of the pair with the highest work of separation less the cost of its two cuts, which is the potential's less what the bare slabs gain in DFT.", "check_against_measurements": {"summary": "The works were compared with published values for 30 pairs. The 6 pairs of solid elements, whose values rest on estimated surface energies, were 0.27 J/m² off (root mean square), but the 24 of a metal on a carbide, nitride or boride, mostly measured as liquid drops and then raised by 28% (the median by which the solid metals' calculated surface energies exceed their liquids' measured surface tensions), were 1.3 J/m² too high on average, and their differences hardly beat predicting none (1.15 against 1.26 J/m²). The work functions of 41 faces, nearly all of elements, were 0.31 eV off, and 0.11 eV too low on average. Works between other compounds, and the distance, are unchecked. About a fifth of the library was added after this comparison: most of its magnets, ordered alloys and semimetals, every crystal of over 24 atoms, and those with Pr, Nd or a noble gas.", "properties": {"work of separation": {"bar": "missed, with an error in a change of 1.18 J/m², against a bar of 0.45 and 1.44 for predicting no change", "least_change_taken_as_resolved": "1.45 J/m²"}, "contact potential": {"bar": "missed, with an error in a change of 0.41 eV, against a bar of 0.30 and 0.82 for predicting no change", "least_change_taken_as_resolved": "0.45 eV"}}}, "warnings": ["Nothing tests how far the two crystals would react in time, or whether this interface could be grown. Other faces, endings or oxygen contents can give very different values."], "substrate": {"formula": "Ti8C5", "space_group": "R-3m", "lattice_lengths_A": [6.117, 6.117, 14.826], "face": "(01-15)", "cells_in_the_ending": 1, "outer_planes_before_relaxing": "Ti₂, C₂ at 0.6 Å, Ti₄ at 1.2 Å, C₃ at 1.9 Å (the cut goes through a plane of Ti₄, and leaves it partly filled, with Ti₂)", "on_the_relaxed_bare_face": "each element's outermost atom lies at a depth of 0.0 Å for Ti and 0.4 Å for C", "bare_work_function_eV": 3.86}, "film": {"formula": "WP2", "space_group": "Cmc2_1", "lattice_lengths_A": [3.172, 11.144, 4.972], "face": "(010)", "cells_in_the_ending": 1, "outer_planes_before_relaxing": "P, WP at 1.3 Å", "on_the_relaxed_bare_face": "each element's outermost atom lies at a depth of 0.0 Å for P and 1.4 Å for W", "note": "The lattice lengths are the unstrained crystal's, and the bare levels the strained film's.", "bare_work_function_eV": 5.05}, "fit": "4 cells of WP₂(010) on 1 of Ti₈C₅(01-15), with [100] along [2-1-10], in 61.9 Å² and 137 atoms; the film is strained by +1.8% and −3.6% in the plane and +0.5% along its normal", "values": {"work_of_separation_J_per_m2": 3.0, "shortest_distance_across_A": 2.39, "contact_potential_eV": 1.19}, "standard_errors": {}, "definitions": {"work_of_separation_J_per_m2": "The energy to part the interface into two relaxed slabs, with the film still strained.", "shortest_distance_across_A": "The shortest distance between an atom of the substrate and one of the film.", "contact_potential_eV": "The film's work function less the substrate's, on the bare faces that join."}, "search": ["the learned potential PET-MAD, with D3's dispersion, relaxed 32 placings of 2 pairs of endings, and has a work of separation of 3.27 J/m² for this one", "Ti₈C₅ ends, before relaxing and in one cell of its face, in Ti₂, C₂ at 0.6 Å, Ti₄ at 1.2 Å, C₃ at 1.9 Å (the cut goes through a plane of Ti₄, and leaves it partly filled, with Ti₂)", "WP₂ ends, before relaxing and in one cell of its face, in P, WP at 1.3 Å"], "other_endings": ["in the same DFT with Ti₈C₅ ending in Ti₂, C₃ at 0.6 Å, Ti₄ at 1.3 Å, C₂ at 1.9 Å (the cut goes through a plane of Ti₄, and leaves it partly filled, with Ti₂), which ranks 0.11 J/m² behind: contact potential +1.24 eV and work of separation 2.88 J/m², with a bare work function of 3.81 eV for Ti₈C₅ and W–C nearest across (its joined cell's furthest atom, of W, moved 1.01 Å)"], "bonding": "shortest distance across 2.39 Å (P–Ti, the film's atom first); contacts within 1.17 times their covalent radii and 0.7 Å of both atoms' shortest: P–Ti 19.4 per nm² at 2.39–3.02 Å, W–Ti 6.5 per nm² at 3.02–3.05 Å", "structure": {"cell_A": [[6.117, 0.0, 0.0], [3.058, 10.118, 0.0], [0.0, 0.0, 43.2]], "symbols": "Ti Ti C C C Ti Ti Ti Ti C C Ti Ti Ti Ti C C C Ti Ti Ti Ti C C Ti Ti Ti Ti C C C Ti Ti Ti Ti C C Ti Ti Ti Ti C C C Ti Ti Ti Ti C C Ti Ti Ti Ti C C C Ti Ti Ti Ti C C Ti Ti P W P P W P P W P P W P P W P P W P P W P P W P P W P P W P P W P P W P P W P P W P P W P P W P P W P P W P P W P P W P P W P P W P P W P P W P", "substrate_atoms": 65, "positions_from_the_learned_potential_A": [[6.11, 6.63, 6.94], [3.05, 6.65, 6.88], [3.06, 2.91, 7.49], [4.59, 7.98, 7.33], [7.64, 7.98, 7.33], [6.11, 9.23, 8.02], [3.05, 9.16, 8.14], [1.61, 4.21, 8.07], [4.5, 4.21, 8.08], [6.12, 5.59, 8.65], [3.06, 5.59, 8.68], [4.54, 6.94, 9.33], [7.69, 6.94, 9.33], [3.06, 1.98, 9.28], [6.12, 1.93, 9.39], [3.06, 8.33, 9.98], [1.53, 3.27, 9.94], [4.59, 3.27, 9.94], [3.06, 4.62, 10.56], [6.12, 4.57, 10.56], [7.68, 9.75, 10.66], [4.55, 9.75, 10.66], [3.06, 1.0, 11.25], [6.12, 1.0, 11.24], [1.49, 2.36, 11.82], [4.63, 2.36, 11.82], [3.06, 7.51, 11.93], [6.12, 7.47, 11.96], [6.12, 3.75, 12.53], [7.65, 8.81, 12.53], [4.59, 8.81, 12.53], [6.12, 0.03, 13.11], [6.12, 10.11, 13.15], [4.63, 5.13, 13.24], [7.61, 5.13, 13.24], [3.06, 6.5, 13.83], [6.12, 6.5, 13.83], [7.6, 7.87, 14.4], [4.64, 7.87, 14.4], [6.12, 2.88, 14.52], [3.06, 2.85, 14.57], [6.12, 9.31, 15.1], [4.58, 4.18, 15.11], [1.53, 4.18, 15.11], [6.12, 5.52, 15.67], [3.06, 5.5, 15.68], [1.58, 0.56, 15.88], [4.54, 0.56, 15.88], [6.12, 1.91, 16.54], [3.06, 1.91, 16.52], [4.53, 3.29, 16.99], [1.59, 3.3, 16.99], [6.12, 8.44, 16.98], [3.06, 8.43, 17.03], [3.06, 4.59, 17.75], [4.58, 9.68, 17.74], [7.65, 9.68, 17.74], [3.06, 0.83, 18.44], [6.12, 0.86, 18.4], [7.71, 5.99, 18.24], [4.52, 5.98, 18.24], [6.12, 7.3, 18.75], [3.06, 7.34, 18.73], [4.61, 8.51, 19.49], [7.63, 8.51, 19.49], [4.59, 3.69, 36.32], [6.12, 2.34, 34.91], [4.59, 0.38, 34.94], [4.59, 2.93, 33.15], [3.06, 4.86, 32.98], [4.59, 1.3, 31.75], [3.05, 3.85, 30.65], [4.58, 2.35, 29.45], [3.05, 0.41, 29.2], [3.05, 2.95, 27.6], [4.58, 4.88, 27.35], [3.05, 1.33, 26.16], [4.59, 3.81, 25.08], [6.11, 2.32, 23.81], [4.58, 0.4, 23.55], [4.58, 2.95, 21.9], [3.06, 4.85, 22.01], [4.59, 1.25, 20.44], [1.53, 3.69, 36.32], [3.06, 2.34, 34.91], [1.53, 0.38, 34.94], [1.53, 2.93, 33.15], [6.12, 4.86, 32.98], [1.53, 1.3, 31.75], [6.11, 3.85, 30.65], [1.52, 2.35, 29.45], [6.11, 0.41, 29.2], [6.11, 2.95, 27.6], [1.52, 4.88, 27.35], [6.11, 1.33, 26.16], [1.53, 3.81, 25.08], [3.06, 2.32, 23.81], [1.53, 0.4, 23.55], [1.53, 2.95, 21.9], [6.11, 4.84, 22.0], [1.52, 1.25, 20.44], [7.64, 8.75, 36.32], [3.06, 7.4, 34.91], [7.65, 5.44, 34.94], [7.65, 7.99, 33.15], [6.12, 9.91, 32.98], [7.64, 6.36, 31.75], [6.11, 8.91, 30.65], [7.64, 7.41, 29.45], [6.11, 5.47, 29.2], [6.11, 8.01, 27.6], [7.64, 9.94, 27.35], [6.11, 6.39, 26.16], [7.64, 8.94, 25.03], [3.06, 7.41, 23.85], [7.64, 5.48, 23.74], [7.65, 7.96, 21.96], [6.12, 9.9, 21.71], [7.64, 6.07, 20.64], [4.59, 8.75, 36.32], [6.12, 7.4, 34.91], [4.59, 5.44, 34.94], [4.59, 7.99, 33.15], [3.06, 9.91, 32.98], [4.59, 6.36, 31.75], [3.05, 8.91, 30.65], [4.58, 7.41, 29.45], [3.05, 5.47, 29.2], [3.05, 8.01, 27.6], [4.58, 9.94, 27.35], [3.05, 6.39, 26.16], [4.58, 8.94, 25.03], [6.11, 7.41, 23.85], [4.59, 5.48, 23.74], [4.59, 7.96, 21.96], [3.06, 9.9, 21.71], [4.59, 6.07, 20.64]], "relaxed_positions_A": [[6.11, 6.63, 6.94], [3.05, 6.65, 6.88], [3.06, 2.91, 7.49], [4.59, 7.98, 7.33], [7.64, 7.98, 7.33], [6.11, 9.23, 8.02], [3.05, 9.16, 8.14], [1.61, 4.21, 8.07], [4.5, 4.21, 8.08], [6.12, 5.59, 8.65], [3.06, 5.59, 8.68], [4.54, 6.94, 9.33], [7.69, 6.94, 9.33], [3.06, 1.98, 9.28], [6.12, 1.93, 9.39], [3.06, 8.33, 9.98], [1.53, 3.27, 9.94], [4.59, 3.27, 9.94], [3.06, 4.62, 10.56], [6.12, 4.57, 10.56], [7.68, 9.75, 10.66], [4.55, 9.75, 10.66], [3.06, 1.0, 11.25], [6.12, 1.0, 11.24], [1.49, 2.36, 11.82], [4.63, 2.36, 11.82], [3.06, 7.51, 11.93], [6.12, 7.47, 11.96], [6.12, 3.75, 12.53], [7.65, 8.81, 12.53], [4.59, 8.81, 12.53], [6.12, 0.03, 13.11], [6.12, 10.11, 13.15], [4.63, 5.13, 13.24], [7.61, 5.13, 13.24], [3.06, 6.5, 13.83], [6.12, 6.5, 13.83], [7.6, 7.87, 14.4], [4.63, 7.87, 14.4], [6.12, 2.88, 14.52], [3.06, 2.84, 14.57], [6.12, 9.29, 15.1], [4.58, 4.18, 15.13], [1.53, 4.18, 15.12], [6.12, 5.52, 15.68], [3.06, 5.49, 15.71], [1.58, 0.54, 15.88], [4.54, 0.54, 15.88], [6.12, 1.88, 16.52], [3.06, 1.89, 16.5], [4.54, 3.26, 17.0], [1.58, 3.26, 16.99], [6.12, 8.39, 16.99], [3.06, 8.4, 17.03], [3.06, 4.58, 17.72], [4.58, 9.64, 17.72], [7.65, 9.64, 17.72], [3.06, 0.79, 18.42], [6.12, 0.83, 18.37], [7.71, 5.92, 18.34], [4.52, 5.93, 18.34], [6.12, 7.26, 18.73], [3.06, 7.3, 18.73], [4.61, 8.52, 19.48], [7.62, 8.52, 19.48], [4.59, 3.71, 36.29], [6.12, 2.35, 34.88], [4.59, 0.39, 34.91], [4.59, 2.94, 33.12], [3.06, 4.87, 32.95], [4.59, 1.32, 31.72], [3.06, 3.86, 30.62], [4.59, 2.36, 29.42], [3.06, 0.43, 29.17], [3.06, 2.96, 27.58], [4.59, 4.9, 27.32], [3.06, 1.34, 26.13], [4.59, 3.84, 25.05], [6.12, 2.33, 23.78], [4.58, 0.41, 23.53], [4.59, 2.9, 21.9], [3.06, 4.85, 21.92], [4.59, 1.29, 20.4], [1.53, 3.71, 36.29], [3.06, 2.35, 34.88], [1.53, 0.39, 34.91], [1.53, 2.94, 33.12], [6.12, 4.87, 32.95], [1.53, 1.32, 31.72], [6.12, 3.86, 30.62], [1.53, 2.36, 29.42], [6.12, 0.43, 29.17], [6.12, 2.96, 27.58], [1.53, 4.9, 27.32], [6.12, 1.34, 26.13], [1.53, 3.84, 25.05], [3.06, 2.33, 23.79], [1.53, 0.4, 23.53], [1.53, 2.9, 21.9], [6.12, 4.83, 21.91], [1.52, 1.28, 20.4], [7.65, 8.77, 36.29], [3.06, 7.41, 34.88], [7.65, 5.45, 34.91], [7.65, 8.0, 33.12], [6.12, 9.93, 32.95], [7.65, 6.37, 31.72], [6.12, 8.92, 30.62], [7.65, 7.42, 29.42], [6.12, 5.49, 29.17], [6.12, 8.02, 27.58], [7.65, 9.96, 27.32], [6.12, 6.4, 26.13], [7.65, 8.96, 25.02], [3.06, 7.42, 23.82], [7.65, 5.46, 23.66], [7.64, 8.01, 21.98], [6.12, 9.92, 21.7], [7.64, 6.19, 20.71], [4.59, 8.77, 36.29], [6.12, 7.41, 34.88], [4.59, 5.45, 34.91], [4.59, 8.0, 33.12], [3.06, 9.93, 32.95], [4.59, 6.37, 31.72], [3.06, 8.92, 30.62], [4.59, 7.42, 29.42], [3.06, 5.49, 29.17], [3.06, 8.02, 27.58], [4.59, 9.96, 27.32], [3.06, 6.4, 26.13], [4.58, 8.96, 25.02], [6.12, 7.42, 23.83], [4.59, 5.46, 23.66], [4.59, 8.01, 21.97], [3.06, 9.93, 21.69], [4.59, 6.19, 20.71]], "largest_force_eV_per_A": 0.068}, "run_times": ["structure search with the learned potential PET-MAD and D3 (137 atoms): 221 s on 16 vCPUs (AMD EPYC).", "r²SCAN+rVV10 relaxation of a slab in our DFT code, 5 runs (65 to 137 atoms): 67 to 419 s each on 16 vCPUs (AMD EPYC).", "r²SCAN+rVV10 single point of a slab in our DFT code, 5 runs (65 to 137 atoms): 59 to 317 s each on 16 vCPUs (AMD EPYC, Intel Xeon)."]}